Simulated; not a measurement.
{"series": "Scattering at the faces of Ta2Si (CuAl2 type), flat and bare", "what_changes": "the face", "about": "These values are gathered from the members' own records, and the series may have further members that aren't given here. A pair of members is compared in the methods that have both. The methods disagree on it if two put it in opposite orders, each by more than any stated margin, and it's otherwise too close to tell if one is within that margin. Signs are counted likewise. A percentage is null where the mean size is within the margin. Agreement between methods doesn't show that they're right.", "quantities": [{"quantity": "drift_lost", "methods_and_checks": ["Plane-wave PAW DFT in the DFT code gave the probabilities with which the face reflects each Bloch state at the Fermi level of a half-infinite crystal into each other one. Boltzmann's equation then gave what that costs a current along the face, with the crystal's own band velocities and one mean free path for all states. Nothing is fitted. Each face is flat, and was relaxed in r²SCAN in its smallest repeat. All methods share those structures. Faces and their endings were chosen by their geometry, and not by their energies. drift_lost is 0 for a face that keeps every electron's velocity along it, and 1 for a diffuse one, and it passes 1 where electrons are turned back. One minus it is the specularity that gives a thick film the same resistivity under Fuchs' boundary condition on this crystal's own Fermi surface. That isn't the one that the free-electron formula would fit, nor the share that keeps its wavevector. The added resistivity times the thickness is for one such face on a film that is much thicker than the mean free path, and doesn't depend on that path. Both are means over the current's directions in the face, unless one is named. A point defect's cross-section is the rise in drift_lost over the flat bare face's, times the area for each defect. The atoms are frozen. Left out are roughness on scales beyond the cell, any conduction by surface states or by a covering layer itself, collisions while an electron lingers at the face, and a thin film's own quantised bands. This method missed its lab check. The main method differed from 14 measured rises in resistivity of thin single-crystal films, of 6 elemental metals, by a factor of 1.8 on average (all too low), with a guessed roughness or cover and the other face diffuse. In the one magnet it was over fourfold too low. It differed from 12 measured effects of covering or roughening a face by a factor of 2.0 on average, and on differences between one metal's covers did hardly better than predicting none. Nearly all of those measurements are from one laboratory. No compound has a firm check. Earlier calculations of scattering at faces missed too. For adsorbates in eight small cells, a cutoff of 570 eV, a thicker slab and a denser self-consistent mesh each moved drift_lost by at most 1.5%, four times the summed k-points by at most 3% (but one bare face's by 7%), and a deeper and finer relaxation by at most 6%. Cells 1.5 times as wide moved it by at most 3% for four rough faces and by +13% for an oxidised one, and raised four lone adsorbates' cross-sections by 0 to 23%. A smearing of 0.2 eV can itself change a face's reflections. Quantum wave packets, in tight-binding models fitted to DFT, were run on wide unrelaxed films 4 to 10 nm thick, with a lifetime of 15 fs. Their rise over the bulk's resistivity was the following multiple of this model's for the same finite film: 1.07 to 1.4 for rough Cu(111) and Cu(100), 1.4 to 1.6 for rough Rh(111), 1.6 to 2.4 for rough Mo(100), 0.8 to 0.9 for flat Cu(111), 1.2 to 1.3 for flat Rh(111), and 1.6 to 1.9 for flat Mo(100). On flat Cu(100) they gave a rise of 2 to 4%, where this model gives under 0.5%."], "members": [{"member": "Ta2Si(110), ending in Ta that lies 0.75 Å above the next layer, of Si", "note": "Its values are averaged over the thermal window at 300 K, and aren't the Fermi level's alone. With one lifetime in place of one path, its drift_lost in r²SCAN is 0.25. Its own record has a doubt.", "r²SCAN": 0.239, "PBEsol": 0.225, "LAK": 0.24, "PBEsol+SOC": 0.174}, {"member": "Ta2Si(101), ending in Ta that lies 0.34 Å above the next layer, of Si", "r²SCAN": 0.804, "PBEsol": 0.797, "LAK": 0.829, "PBEsol+SOC": 0.651}], "agreement": {"margin": 0.02, "all methods": {"on_each_member's_sign": {"agree": 2, "disagree": 0}, "on_each_pair's_order": {"agree": 1, "disagree": 0}}, "PBEsol against r²SCAN": {"on_each_member's_sign": {"agree": 2, "disagree": 0}, "on_each_pair's_order": {"agree": 1, "disagree": 0}, "mean_difference": -0.0105, "mean_absolute_difference_as_percent_of_the_mean_size": 2.0, "mean_absolute_difference_in_changes_between_members_as_percent_of_their_mean_size": 1.2}, "LAK against r²SCAN": {"on_each_member's_sign": {"agree": 2, "disagree": 0}, "on_each_pair's_order": {"agree": 1, "disagree": 0}, "mean_difference": 0.013, "mean_absolute_difference_as_percent_of_the_mean_size": 2.5, "mean_absolute_difference_in_changes_between_members_as_percent_of_their_mean_size": 4.2}, "PBEsol+SOC against r²SCAN": {"on_each_member's_sign": {"agree": 2, "disagree": 0}, "on_each_pair's_order": {"agree": 1, "disagree": 0}, "mean_difference": -0.109, "mean_absolute_difference_as_percent_of_the_mean_size": 20.9, "mean_absolute_difference_in_changes_between_members_as_percent_of_their_mean_size": 15.6}}}, {"quantity": "one face's added resistivity times the film's thickness, in µΩ cm nm", "methods_and_checks": ["Plane-wave PAW DFT in the DFT code gave the probabilities with which the face reflects each Bloch state at the Fermi level of a half-infinite crystal into each other one. Boltzmann's equation then gave what that costs a current along the face, with the crystal's own band velocities and one mean free path for all states. Nothing is fitted. Each face is flat, and was relaxed in r²SCAN in its smallest repeat. All methods share those structures. Faces and their endings were chosen by their geometry, and not by their energies. drift_lost is 0 for a face that keeps every electron's velocity along it, and 1 for a diffuse one, and it passes 1 where electrons are turned back. One minus it is the specularity that gives a thick film the same resistivity under Fuchs' boundary condition on this crystal's own Fermi surface. That isn't the one that the free-electron formula would fit, nor the share that keeps its wavevector. The added resistivity times the thickness is for one such face on a film that is much thicker than the mean free path, and doesn't depend on that path. Both are means over the current's directions in the face, unless one is named. A point defect's cross-section is the rise in drift_lost over the flat bare face's, times the area for each defect. The atoms are frozen. Left out are roughness on scales beyond the cell, any conduction by surface states or by a covering layer itself, collisions while an electron lingers at the face, and a thin film's own quantised bands. This method missed its lab check. The main method differed from 14 measured rises in resistivity of thin single-crystal films, of 6 elemental metals, by a factor of 1.8 on average (all too low), with a guessed roughness or cover and the other face diffuse. In the one magnet it was over fourfold too low. It differed from 12 measured effects of covering or roughening a face by a factor of 2.0 on average, and on differences between one metal's covers did hardly better than predicting none. Nearly all of those measurements are from one laboratory. No compound has a firm check. Earlier calculations of scattering at faces missed too. For adsorbates in eight small cells, a cutoff of 570 eV, a thicker slab and a denser self-consistent mesh each moved drift_lost by at most 1.5%, four times the summed k-points by at most 3% (but one bare face's by 7%), and a deeper and finer relaxation by at most 6%. Cells 1.5 times as wide moved it by at most 3% for four rough faces and by +13% for an oxidised one, and raised four lone adsorbates' cross-sections by 0 to 23%. A smearing of 0.2 eV can itself change a face's reflections. Quantum wave packets, in tight-binding models fitted to DFT, were run on wide unrelaxed films 4 to 10 nm thick, with a lifetime of 15 fs. Their rise over the bulk's resistivity was the following multiple of this model's for the same finite film: 1.07 to 1.4 for rough Cu(111) and Cu(100), 1.4 to 1.6 for rough Rh(111), 1.6 to 2.4 for rough Mo(100), 0.8 to 0.9 for flat Cu(111), 1.2 to 1.3 for flat Rh(111), and 1.6 to 1.9 for flat Mo(100). On flat Cu(100) they gave a rise of 2 to 4%, where this model gives under 0.5%."], "members": [{"member": "Ta2Si(110), ending in Ta that lies 0.75 Å above the next layer, of Si", "note": "Its values are averaged over the thermal window at 300 K, and aren't the Fermi level's alone. With one lifetime in place of one path, its drift_lost in r²SCAN is 0.25. Its own record has a doubt.", "r²SCAN": 6.76, "PBEsol": 6.43, "LAK": 6.7, "PBEsol+SOC": 7.32}, {"member": "Ta2Si(101), ending in Ta that lies 0.34 Å above the next layer, of Si", "r²SCAN": 26.08, "PBEsol": 27.67, "LAK": 25.99, "PBEsol+SOC": 33.72}], "agreement": {"margin": 0.3, "all methods": {"on_each_member's_sign": {"agree": 2, "disagree": 0}, "on_each_pair's_order": {"agree": 1, "disagree": 0}}, "PBEsol against r²SCAN": {"on_each_member's_sign": {"agree": 2, "disagree": 0}, "on_each_pair's_order": {"agree": 1, "disagree": 0}, "mean_difference": 0.63, "mean_absolute_difference_as_percent_of_the_mean_size": 5.8, "mean_absolute_difference_in_changes_between_members_as_percent_of_their_mean_size": 9.9}, "LAK against r²SCAN": {"on_each_member's_sign": {"agree": 2, "disagree": 0}, "on_each_pair's_order": {"agree": 1, "disagree": 0}, "mean_difference": -0.075, "mean_absolute_difference_as_percent_of_the_mean_size": 0.5, "mean_absolute_difference_in_changes_between_members_as_percent_of_their_mean_size": 0.2}, "PBEsol+SOC against r²SCAN": {"on_each_member's_sign": {"agree": 2, "disagree": 0}, "on_each_pair's_order": {"agree": 1, "disagree": 0}, "mean_difference": 4.1, "mean_absolute_difference_as_percent_of_the_mean_size": 25.0, "mean_absolute_difference_in_changes_between_members_as_percent_of_their_mean_size": 36.6}}}]}